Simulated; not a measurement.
{"material": "amorphous Ta₀.₉Be₀.₁O₂.₃₅ on monolayer MoS₂", "family": "amorphous insulators on monolayer channels", "design": {"channel": "MoS2", "host": "Ta", "guest": "Be", "share": 0.1, "nitrogen": 0}, "what": "one cell of amorphous Ta₀.₉Be₀.₁O₂.₃₅", "formula": "Be3Ta26O68", "method": "Quenched from the melt with the learned potential PET-MAD, which also gave the vibrations, and relaxed with its cell in r²SCAN (our DFT code). The gap with vibrations is from one snapshot, so its difference from the gap at rest is noisy. A gap is at Γ. It passes over one filled level for every 20 anions, and up to as many empty ones that are spread over fewer than ten atoms. The optical permittivity is from r²SCAN in VASP.", "check_against_measurements": {"summary": "This method failed its check, against 20 barriers for holes by photoemission on MoS₂ and WS₂ of one or more layers. A change of insulator was 1.31 eV off (root mean square), where 0.5 was allowed and predicting no change gives 1.28. The values were 1.0 eV off, and the worst, one each of TiO₂ and ZnO, 2.5 eV. Three changes of channel on silica were 0.95 eV off, against 0.57. Six conduction edges by internal photoemission were from 0.4 eV too low to 1.4 eV too high. These figures are from before hydrogen was tethered to the anions in the melt. The channel's gap, which the barrier for electrons subtracts, is unchecked, as are the density, the permittivity and the bonds.", "properties": {}}, "caveats": ["By our own rule, a cell is partly crystallised if its cations' strongest Bragg peak is over half a perfect crystal's. Glassy ones have 0.15 to 0.4 of it, and some lie between.", "The hybrid's gaps of these glasses can miss those of real films by about 2 eV either way. Silica's is 9.9 eV against a measured 8.9 (Afanas'ev and Stesmans, 2000)."], "quench_ps": 13.8, "partly_crystallised": false, "density_g_cm3": 6.858, "optical_permittivity_zz": 4.012, "gap_ev": {"r2scan": 3.959, "hse06": 4.998, "dielectric_dependent_pbe0": 5.756, "dielectric_dependent_pbe0_with_vibrations": 5.294}, "cations": {"Be": {"anions_around": 3.667, "median_bond_angstrom": 1.612}, "Ta": {"anions_around": 5.5, "median_bond_angstrom": 1.956}}, "largest_force_left_ev_angstrom": 0.051, "structure_from_learned_potential": {"lattice_angstrom": [[11.256, 0.0, 0.0], [0.0, 11.256, 0.0], [0.0, 0.0, 11.256]], "sites_fractional": [["O", 0.4524, 0.2611, 0.0116], ["Ta", 0.7976, 0.5028, 0.1748], ["O", 0.9793, 0.4846, 0.5224], ["O", 0.5845, 0.4576, 0.9908], ["Ta", 0.2313, 0.6296, 0.3969], ["O", 0.6227, 0.5472, 0.7667], ["O", 0.2825, 0.1328, 0.8578], ["O", 0.1943, 0.4477, 0.4156], ["O", 0.7517, 0.7159, 0.8559], ["O", 0.0627, 0.2977, 0.6417], ["O", 0.1164, 0.5082, 0.7526], ["O", 0.5499, 0.9592, 0.471], ["O", 0.4477, 0.8392, 0.6753], ["O", 0.8754, 0.9585, 0.8863], ["Ta", 0.5523, 0.9579, 0.636], ["Ta", 0.2663, 0.2572, 0.9906], ["O", 0.4221, 0.6003, 0.619], ["O", 0.9025, 0.8638, 0.6625], ["Ta", 0.635, 0.6062, 0.9297], ["O", 0.5097, 0.3438, 0.6457], ["O", 0.9225, 0.1899, 0.5076], ["O", 0.6202, 0.506, 0.2242], ["Ta", 0.7597, 0.1929, 0.5343], ["Ta", 0.2187, 0.5511, 0.8817], ["Ta", 0.2965, 0.3535, 0.2997], ["O", 0.4483, 0.0758, 0.2915], ["O", 0.526, 0.9093, 0.0739], ["O", 0.1851, 0.621, 0.566], ["O", 0.1052, 0.9423, 0.9484], ["O", 0.4629, 0.0988, 0.6512], ["O", 0.2017, 0.6021, 0.2308], ["O", 0.2664, 0.1213, 0.0957], ["Ta", 0.7719, 0.7804, 0.7037], ["Ta", 0.5484, 0.5035, 0.6256], ["O", 0.758, 0.3691, 0.5661], ["O", 0.6632, 0.8051, 0.5738], ["Ta", 0.778, 0.0846, 0.8356], ["O", 0.965, 0.1087, 0.0523], ["O", 0.7113, 0.1559, 0.6921], ["Ta", 0.5315, 0.6158, 0.3055], ["O", 0.014, 0.7747, 0.0853], ["O", 0.8838, 0.2047, 0.8623], ["O", 0.81, 0.6329, 0.6222], ["O", 0.9891, 0.9538, 0.2209], ["O", 0.2537, 0.6728, 0.0165], ["Ta", 0.956, 0.9474, 0.0431], ["O", 0.3359, 0.8893, 0.9136], ["O", 0.247, 0.3588, 0.1401], ["O", 0.4549, 0.6935, 0.1843], ["O", 0.0939, 0.7388, 0.3694], ["Ta", 0.13, 0.4458, 0.6005], ["Ta", 0.3801, 0.2422, 0.5879], ["Ta", 0.0433, 0.8969, 0.362], ["O", 0.2345, 0.2024, 0.3105], ["O", 0.2878, 0.6673, 0.784], ["O", 0.3044, 0.4152, 0.9063], ["O", 0.7503, 0.6134, 0.06], ["Be", 0.9868, 0.2049, 0.9549], ["Ta", 0.0872, 0.6327, 0.1106], ["O", 0.7874, 0.9196, 0.0907], ["Ta", 0.2976, 0.0487, 0.2434], ["O", 0.1076, 0.2669, 0.9541], ["Ta", 0.3831, 0.7968, 0.0484], ["Ta", 0.2141, 0.9826, 0.8344], ["O", 0.677, 0.9347, 0.7543], ["Ta", 0.073, 0.1364, 0.5952], ["Ta", 0.6498, 0.0077, 0.1066], ["O", 0.6487, 0.1907, 0.4143], ["Be", 0.5847, 0.1222, 0.3093], ["Ta", 0.8175, 0.5121, 0.5077], ["Ta", 0.6974, 0.8848, 0.4111], ["O", 0.8687, 0.8503, 0.4163], ["O", 0.1938, 0.9695, 0.3546], ["O", 0.7561, 0.3558, 0.1213], ["O", 0.965, 0.5324, 0.1686], ["Ta", 0.5639, 0.3286, 0.1083], ["O", 0.6712, 0.9934, 0.2829], ["O", 0.6158, 0.1708, 0.1713], ["Ta", 0.3083, 0.7461, 0.6361], ["O", 0.5063, 0.7014, 0.9527], ["O", 0.6696, 0.0955, 0.9592], ["O", 0.2343, 0.1454, 0.5603], ["O", 0.3056, 0.8905, 0.1616], ["Be", 0.8917, 0.934, 0.542], ["O", 0.7719, 0.0121, 0.5237], ["O", 0.0771, 0.0651, 0.7401], ["O", 0.3236, 0.7571, 0.4607], ["O", 0.6221, 0.5458, 0.4806], ["O", 0.8145, 0.5308, 0.3437], ["O", 0.3883, 0.5472, 0.3668], ["O", 0.6367, 0.7456, 0.3393], ["O", 0.2799, 0.3687, 0.6347], ["O", 0.4563, 0.3548, 0.2302], ["O", 0.4008, 0.2863, 0.4361], ["O", 0.2212, 0.8801, 0.6915], ["O", 0.0194, 0.9881, 0.5084], ["O", 0.0751, 0.5447, 0.9694]]}, "structure_after_r2scan": {"lattice_angstrom": [[11.21, 0.085, -0.338], [0.085, 10.844, -0.039], [-0.338, -0.039, 11.603]], "sites_fractional": [["O", 0.4429, 0.2677, 0.0431], ["Ta", 0.8155, 0.4942, 0.1744], ["O", 0.9743, 0.5319, 0.5438], ["O", 0.5872, 0.4506, 0.9966], ["Ta", 0.229, 0.6388, 0.406], ["O", 0.6024, 0.5382, 0.7866], ["O", 0.2828, 0.1317, 0.8674], ["O", 0.1805, 0.4579, 0.4238], ["O", 0.75, 0.7102, 0.8567], ["O", 0.0613, 0.2965, 0.6107], ["O", 0.1167, 0.5098, 0.7491], ["O", 0.5449, 0.9506, 0.4566], ["O", 0.4428, 0.8674, 0.6731], ["O", 0.869, 0.9673, 0.8896], ["Ta", 0.5589, 0.9632, 0.6185], ["Ta", 0.2619, 0.2578, 0.9931], ["O", 0.4462, 0.6294, 0.6141], ["O", 0.9036, 0.8228, 0.66], ["Ta", 0.6364, 0.6061, 0.9371], ["O", 0.5242, 0.3643, 0.6233], ["O", 0.9305, 0.1641, 0.4835], ["O", 0.6407, 0.4926, 0.2203], ["Ta", 0.7735, 0.1768, 0.5262], ["Ta", 0.2209, 0.553, 0.8783], ["Ta", 0.2854, 0.3856, 0.2887], ["O", 0.4436, 0.0883, 0.2902], ["O", 0.5191, 0.9178, 0.0816], ["O", 0.1955, 0.627, 0.5715], ["O", 0.0904, 0.9435, 0.9437], ["O", 0.4856, 0.1192, 0.6292], ["O", 0.2152, 0.5694, 0.2402], ["O", 0.2581, 0.1166, 0.0966], ["Ta", 0.762, 0.774, 0.7082], ["Ta", 0.5735, 0.5259, 0.625], ["O", 0.7894, 0.3584, 0.5449], ["O", 0.6546, 0.7962, 0.5721], ["Ta", 0.7702, 0.0983, 0.8409], ["O", 0.971, 0.1079, 0.0673], ["O", 0.7394, 0.1629, 0.6859], ["Ta", 0.5283, 0.5841, 0.3042], ["O", 0.0316, 0.7748, 0.0913], ["O", 0.8678, 0.2211, 0.8919], ["O", 0.7533, 0.5997, 0.6372], ["O", 0.9539, 0.9459, 0.2239], ["O", 0.2618, 0.663, 0.0244], ["Ta", 0.9524, 0.9435, 0.0465], ["O", 0.3234, 0.8836, 0.9293], ["O", 0.2422, 0.367, 0.1301], ["O", 0.4533, 0.6779, 0.1881], ["O", 0.0913, 0.732, 0.3407], ["Ta", 0.1259, 0.4528, 0.5969], ["Ta", 0.3868, 0.2612, 0.5713], ["Ta", 0.03, 0.8932, 0.3564], ["O", 0.2274, 0.2234, 0.2983], ["O", 0.3051, 0.6599, 0.7856], ["O", 0.303, 0.409, 0.9023], ["O", 0.761, 0.6093, 0.0633], ["Be", 0.9799, 0.2121, 0.9759], ["Ta", 0.1036, 0.6223, 0.1099], ["O", 0.7807, 0.9164, 0.0767], ["Ta", 0.2882, 0.0608, 0.2463], ["O", 0.0999, 0.2683, 0.9587], ["Ta", 0.385, 0.7963, 0.0636], ["Ta", 0.2049, 0.9812, 0.8439], ["O", 0.6811, 0.9364, 0.7458], ["Ta", 0.0847, 0.1235, 0.5808], ["Ta", 0.6488, 0.0142, 0.1022], ["O", 0.6515, 0.1828, 0.4143], ["Be", 0.5841, 0.1171, 0.3076], ["Ta", 0.8135, 0.5143, 0.4987], ["Ta", 0.6895, 0.8707, 0.4037], ["O", 0.8636, 0.8295, 0.4182], ["O", 0.1696, 0.9835, 0.3412], ["O", 0.7706, 0.3441, 0.1197], ["O", 0.9828, 0.5199, 0.1629], ["Ta", 0.5683, 0.3422, 0.1218], ["O", 0.6709, 0.9819, 0.2777], ["O", 0.6208, 0.1769, 0.1808], ["Ta", 0.3122, 0.7523, 0.6441], ["O", 0.512, 0.7069, 0.9681], ["O", 0.6561, 0.0988, 0.9551], ["O", 0.2457, 0.1445, 0.5541], ["O", 0.3076, 0.8879, 0.1748], ["Be", 0.896, 0.9025, 0.5443], ["O", 0.7712, 0.9922, 0.5298], ["O", 0.0804, 0.074, 0.7293], ["O", 0.304, 0.7803, 0.4739], ["O", 0.6239, 0.5311, 0.4614], ["O", 0.8348, 0.5211, 0.3407], ["O", 0.3847, 0.5601, 0.3862], ["O", 0.6314, 0.7264, 0.3364], ["O", 0.2849, 0.3781, 0.6341], ["O", 0.4519, 0.4084, 0.2342], ["O", 0.3907, 0.3093, 0.424], ["O", 0.2147, 0.877, 0.7068], ["O", 0.0247, 0.958, 0.5162], ["O", 0.078, 0.5508, 0.9638]]}, "run_times": ["r²SCAN and HSE06 on the channel in our DFT code, 2 runs (3 to 12 atoms): 8 to 30 s each on 16 vCPUs (AMD EPYC, Intel Xeon).", "melt, quench and vibrations of the glass with PET-MAD, 6 runs (97 atoms): 1,395 to 1,918 s each on 4 vCPUs (AMD EPYC).", "r²SCAN relaxation of the glass in our DFT code, 6 runs (97 atoms): 263 to 558 s each on 16 vCPUs (AMD EPYC, Intel Xeon).", "levels of the glass in our DFT code, once with HSE06 and twice with dielectric-dependent PBE0, 6 runs (97 atoms): 185 to 330 s each on 16 vCPUs (AMD EPYC).", "melt and quench of the film with PET-MAD, 16 runs (123 atoms): 1,360 to 2,225 s each on 4 vCPUs (AMD EPYC).", "relaxation of the sheet on the film with PET-MAD and D3, 16 runs (159 atoms): 484 to 1,127 s each on 4 vCPUs (AMD EPYC).", "r²SCAN+rVV10 relaxation of the stack in our DFT code, 16 runs (159 atoms): 62 to 156 s each on 16 vCPUs (AMD EPYC, Intel Xeon)."]}